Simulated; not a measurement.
{"formula": "Ta9O21(PO4)", "space_group": "I-4", "property": "refractive index and optical absorption", "method": {"name": "r²SCAN by independent particles, moved to HSE06's gap, without excitons, local fields, phonons or spin–orbit coupling", "program": "dft", "known_error": "In our tests on 54 crystals with direct gaps over 1.2 eV, it missed the refractive index measured below the gap by 3% on average, while Abbe numbers were about a quarter too high, and absorption near the edge was often only half the measured."}, "notes": ["The onsets share the error of HSE06's gap. In our tests on 35 oxides of early transition metals to which it gave over 4 eV, HSE06's gap was always wider than the measured one, mostly an edge of absorption, by 1.0 eV on average.", "Coordinates of k are in the reciprocal axes of the conventional cell.", "The remaining notes are on the crystal's structure and ground state.", "In a wide-gap oxide of Ti, V, Nb, Ta, Mo or W, the gap in r²SCAN is typically 0 to 15% below the measured edge of absorption, by our tests."], "structure": {"cell": {"a": 15.613, "c": 3.832}, "sites": [["Ta", "2a", 0, 0, 0], ["Ta", "8g", 0.1067, 0.2198, 0.9915], ["Ta", "8g", 0.1151, 0.6724, 0.0025], ["P", "2c", 0, 0.5, 0.25], ["O", "2b", 0, 0, 0.5], ["O", "8g", 0.0097, 0.7211, 0.9921], ["O", "8g", 0.0525, 0.4359, 0.468], ["O", "8g", 0.054, 0.1154, 0.9969], ["O", "8g", 0.1135, 0.2531, 0.4904], ["O", "8g", 0.1446, 0.6556, 0.5109], ["O", "8g", 0.1757, 0.78, 0.0175]], "relaxed_in": "r²SCAN", "starting_structure": "a calculated one from the Materials Project"}, "values": {"refractive_index_at_long_wavelengths": 2.04, "electronic_permittivity": 4.15, "refractive_index_at_589_nm": 2.09, "refractive_index_at_589_nm_by_polarisation": {"across c": 2.11, "along c": 2.05}, "birefringence_at_long_wavelengths": 0.048, "birefringence_at_589_nm": 0.052, "abbe_number": 28, "onset_of_direct_absorption_at_1_per_μm_eV": 4.79, "onset_above_band_gap_eV": 0.44, "onset_of_direct_absorption_at_10_per_μm_eV": 5.26, "direct_absorption_at_589_nm_per_μm": 0, "efficiency_of_an_ideal_solar_cell_0.5_μm_thick_by_direct_absorption_percent": 0.0}, "ground_state": {"method": "r²SCAN", "program": "dft", "energy_above_hull_meV_per_atom": 0, "magnetic_order": "none"}, "notes_on_the_results": {"notes": ["Every transition is moved up by 1.01 eV, which makes the least direct gap 4.44 eV, as in HSE06. The band gap in HSE06 is 4.35 eV, and without phonons nothing is absorbed between the two.", "The transition across r²SCAN's least direct gap, at a point near k = (1, 0, 0.24), is forbidden or nearly so: its Kane energy 2|p|²/m is under 0.01 eV. The first transition at that point whose mean Kane energy is 1 eV or more lies 1.18 eV higher.", "Direct absorption that is under 1 per μm, but can still matter in a thick piece, begins at the least direct gap of 4.44 eV.", "Some polarisation reaches 1 per μm at 4.77 eV, and at 5.03 eV all of them do, a spread of 0.26 eV. By axis, it is first reached at 4.77 eV across c and 5.03 eV along c.", "Up to 11 eV, the mean ε₂, smoothed by 0.1 eV, has peaks of 6.4 at 5.9 eV and 6.6 at 7.1 eV."]}, "run_times": {"this_property": ["HSE06 single point with band energies (35 atoms, 24 k-points, bands at 4 k-points): 2.1 min on 16 vCPUs (AMD EPYC).", "r²SCAN single point with independent-particle optics, 2 runs (35 atoms, 40 k-points): 72 s (1 k-point for the optics, 99 empty bands) and 18 min (147 empty bands, k·p interpolation between the k-points) on 4 vCPUs.", "Together these used 1.8 vCPU-hours."]}}